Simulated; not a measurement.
{"step": "Ru(Me-amd)2(CO)2* + O* → Ru(CH3NC(CH3)NCH2)(Me-amd)(CO)2* + OH*", "abbreviations": {"Me-amd": "N,N'-dimethylacetamidinate, C4H9N2"}, "face": "Ru(0001)", "about": "Part of a network of reactions for the thermal atomic layer deposition of Ru on itself. The slab was cut from the crystal at rev-vdW-DF2's lattice (a = 2.711, c = 4.276 Å), and is 6.4 Å thick, with its lowest 50% of atoms held. In rev-vdW-DF2's tests of this slab with Cl, CO and an adatom, a finer k-mesh than the energies' moved an energy of adsorption by up to 0.01 eV (0.5%), a wider cell (where the site was the same) by 0.01 eV (0.6%), and more held layers by 0.07 eV (3.3%), where the percentages are of those energies' mean size.", "method": "Plane-wave PAW DFT in our DFT code. rev-vdW-DF2 made the structures and vibrations, from starts that learned potentials proposed, and r²SCAN+rVV10, optB88-vdW and RPBE are single points on those structures. optB88-vdW is close kin to rev-vdW-DF2, so their agreement shows little, and RPBE has no dispersion, so it binds large fragments too weakly. A star marks what is adsorbed. Each fragment is alone in its cell on a clean face, where a film that grows is crowded and rough. Energies are electronic, with no zero-point energy unless they say so. The slab is Ru100, with its lowest 50 atoms held, in a cell of 1.59 nm² by 27.5 Å, with a dipole correction. Its k-mesh is 2×2 shifted for structures and 3×3 shifted for energies, which are extrapolated from a Gaussian smearing of 0.2 eV. Each energy had a search for lower electronic states. rev-vdW-DF2's also tested for a magnet, and the other methods have spin only where it found one. Wavenumbers are with the slab held still, so by the reduced mass the stretch of a bond to one of its atoms is too low, by up to about half where that atom is much the lighter. Reactants and products are each at their lowest found, and apart, from runs that aren't among those timed here. For a metal complex that any cycle doses, a whole silane, H2, O2, O3 and N2O, that is only among the forms in which it lands from the gas. Atoms count as bonded within 1.22 times the sum of their covalent radii plus 0.1 Å, and hollows of different stacking aren't told apart.", "search": "The learned potential PET-MAD began 18 scans and 40 guesses with the bonds half made, and refined the lowest, which it also tried at 24 other places. Another learned potential climbed from 32 copies of the lowest tops. A second search began from a low pose of Ru(Me-amd)2(CO)2* that DFT had relaxed. DFT tried 5 of the lowest paths, and a lower one may exist. Moves between sites and conformers are taken to be faster than the step. One calculator jumped between all these structures, which is the likely cause of any warning on its trajectory's energy.", "known_errors": ["Against 15 barriers of small molecules on Ru, Rh, Ir and NiAl, derived from measurements (three are those of functionals that match molecular beams, one of them RPBE), the mean absolute error was 0.41 eV (46% of the mean size) in rev-vdW-DF2, 0.50 (55%) in r²SCAN+rVV10, 0.35 (39%) in optB88-vdW and 0.16 (18%) in RPBE. On average rev-vdW-DF2 put the 7 from the gas 0.56 eV (77%) too low, the 5 splittings on the surface 0.29 eV (31%) too low and the 3 recombinations 0.28 eV (22%) too high. In rev-vdW-DF2, 29 differences between them of over 0.2 eV (0.87 on average) were 58% off, and 86% had the right sign. So rev-vdW-DF2 missed our pass mark (0.2 eV and 25%, with differences under 50% off and 85% right in sign). RPBE met it. Trends between faces are barely tested. No measured case had a halogen, a precursor or a large ligand, or was on Mo or a silicide.", "In all 26 whole reactions that were checked against tabulated enthalpies (of metal halides, carbonyls and RuO₄), all four methods put the way from the gaseous precursor to the film too far uphill, by a mean 1.6 to 1.9 eV a molecule (47% to 57% of the mean size). Their spread doesn't show this error, and how it's shared among the steps is unknown.", "A random 162 steps were searched again on PET-MAD alone, about three times as hard and from another seed. In rev-vdW-DF2 its top was over 0.1 eV lower (about 14% of a typical barrier) in 24, and that much higher in 11. Only 10 of the lower ones were converged saddles that lead to the products, and those were at most 0.5 eV lower.", "As a test of the program alone, VASP made r²SCAN+rVV10 single points on the same structures for 1099 steps of smaller fragments without spin. Its barriers differed from our DFT code's by a mean 0.004 eV (0.6% of their mean size), and by at most 0.03."], "outcome": "The top is a saddle that was converged on DFT's forces, with a negative curvature along its mode. DFT relaxations from its two sides gave the structures before and after it. Those could stop at 0.05 eV/Å, so either may be a shelf and no true minimum.", "top_above_the_reactants_eV": {"rev-vdW-DF2": 1.32, "r²SCAN+rVV10": 1.42, "optB88-vdW": 1.39, "RPBE": 1.39, "range": "0.10 eV, 7% of their mean size (0.10 eV without RPBE)"}, "reaction_energy_eV": {"rev-vdW-DF2": 0.25, "r²SCAN+rVV10": 0.32, "optB88-vdW": 0.3, "RPBE": 0.25, "range": "0.07 eV, 25% of their mean size (0.07 eV without RPBE)", "signs": "agree"}, "rates": {"about": "By transition-state theory, at kT/h over the highest in free energy of the top and the two sides, with no tunnelling, diffusion or count of equivalent paths. Where two fragments meet, a constant is per site, and is to be multiplied by both coverages. The adsorbate's atoms vibrate harmonically on a rigid slab, with imaginary modes and those under 50 cm⁻¹ raised to that, which understates the entropy of what is loosely bound.", "°C": [200, 300, 400], "forward": {"rev-vdW-DF2_zero_point_change_to_the_top_eV": -0.14, "rev-vdW-DF2_prefactor_over_the_top_at_300_°C_per_s": "5.7e+12", "log10_rate_constant_per_s": {"rev-vdW-DF2": [0.2, 2.4, 4.0], "r²SCAN+rVV10": [-0.9, 1.5, 3.2], "optB88-vdW": [-0.6, 1.8, 3.4], "RPBE": [-0.6, 1.8, 3.5], "range": [1.1, 0.9, 0.8], "range_without_RPBE": [1.1, 0.9, 0.8]}}, "backward": {"rev-vdW-DF2_zero_point_change_to_the_top_eV": -0.11, "rev-vdW-DF2_prefactor_over_the_top_at_300_°C_per_s": "4.7e+12", "log10_rate_constant_per_s": {"rev-vdW-DF2": [2.4, 4.2, 5.5], "r²SCAN+rVV10": [2.1, 3.9, 5.2], "optB88-vdW": [2.1, 4.0, 5.3], "RPBE": [1.7, 3.6, 5.0], "range": [0.7, 0.6, 0.5], "range_without_RPBE": [0.3, 0.3, 0.3]}}}, "in_rev-vdW-DF2": {"apart": {"Ru(Me-amd)2(CO)2*": "Ru to 2 Ru; N to 1 Ru (×3); H to 1 Ru; N to 2 Ru; C to 1 Ru", "O*": "O to 3 Ru", "Ru(CH3NC(CH3)NCH2)(Me-amd)(CO)2*": "Ru to 2 Ru; C to 1 Ru (×2); N to 2 Ru; N to 1 Ru (×3)", "OH*": "O to 3 Ru"}, "along_the_path": {"before": {"eV_against_the_top_on_the_structures_mesh": -1.05, "parting_C17–H18_Å": 1.1, "forming_H18–O36_Å": 2.12, "bonded": "Ru to 2 Ru; N to 1 Ru (×3); N to 2 Ru; C to 1 Ru; O to 3 Ru"}, "top": {"eV_against_the_top_on_the_structures_mesh": 0.0, "parting_C17–H18_Å": 1.44, "forming_H18–O36_Å": 1.27, "bonded": "Ru to 2 Ru; N to 1 Ru (×3); C to 1 Ru (×2); H to 1 Ru; N to 2 Ru; O to 3 Ru"}, "after": {"eV_against_the_top_on_the_structures_mesh": -0.97, "parting_C17–H18_Å": 4.08, "forming_H18–O36_Å": 0.97, "bonded": "Ru to 2 Ru; N to 1 Ru (×3); C to 1 Ru (×2); N to 2 Ru; O to 3 Ru"}}, "at_the_top": {"bonds_to_the_slab_Å": {"Ru1–Ru(s)": [2.76, 2.8], "N6–Ru(s)": [2.14], "N12–Ru(s)": [2.16], "C17–Ru(s)": [2.33], "H18–Ru(s)": [1.85], "N21–Ru(s)": [2.13, 2.18], "N27–Ru(s)": [2.14], "C34–Ru(s)": [2.01], "O36–Ru(s)": [2.03, 2.05, 2.28]}, "own_bonds_Å": {"C2–N6": 1.47, "N6–C7": 1.32, "C7–C8": 1.51, "Ru1–N12": 2.19, "C7–N12": 1.4, "N12–C13": 1.48, "C17–N21": 1.47, "Ru1–C22": 2.16, "N21–C22": 1.42, "C22–C23": 1.5, "Ru1–N27": 2.17, "C22–N27": 1.39, "N27–C28": 1.47, "Ru1–C32": 1.86, "C32–O33": 1.17, "Ru1–C34": 2.04, "C34–O35": 1.2}, "bader_charge_e": -1.7, "bader_charges_e": {"Ru1": 0.71, "C2": 0.3, "N6": -1.09, "C7": 0.92, "C8": 0.02, "N12": -1.02, "C13": 0.3, "C17": 0.05, "N21": -0.98, "C22": 0.65, "C23": 0.04, "N27": -1.01, "C28": 0.31, "C32": 0.84, "O33": -1.14, "C34": 0.67, "O35": -1.12, "O36": -0.94}, "work_function_eV": {"clean": 5.29, "with_it": 4.23}, "d_band_centre_of_the_bonded_atoms_when_clean_eV": -1.46, "largest_move_of_a_slab_atom_Å": 0.11, "wavenumbers_cm-1": "1379i 53 60 75 89 92 105 107 124 130 149 156 172 184 196 205 208 218 222 227 228 252 258 273 294 298 306 336 342 359 388 393 398 403 422 432 439 479 485 496 522 523 535 541 552 561 602 609 648 776 784 914 940 978 989 997 999 1007 1064 1068 1073 1077 1084 1088 1105 1111 1138 1207 1219 1263 1306 1348 1356 1372 1382 1389 1390 1392 1404 1417 1418 1420 1421 1435 1436 1447 1460 1487 1615 1648 1907 2864 2891 2908 2911 2919 2920 2937 2959 2973 2980 2984 2999 2999 3030 3031 3072 3100", "structure_Å": "Ru1 0.00 0.00 2.42; C2 -3.59 2.91 2.96; H3 -4.47 2.92 2.30; H4 -3.80 2.19 3.77; H5 -3.48 3.91 3.40; N6 -2.40 2.53 2.19; C7 -1.26 2.50 2.85; C8 -1.23 2.92 4.30; H9 -0.32 2.61 4.81; H10 -1.30 4.02 4.37; H11 -2.08 2.50 4.86; N12 -0.06 2.18 2.21; C13 1.14 2.81 2.81; H14 2.03 2.47 2.25; H15 1.30 2.52 3.86; H16 1.08 3.91 2.73; C17 -3.51 -0.62 2.25; H18 -4.62 0.16 1.77; H19 -3.24 0.18 2.96; H20 -4.15 -1.38 2.74; N21 -2.29 -1.25 1.72; C22 -1.34 -1.67 2.70; C23 -1.88 -2.17 4.01; H24 -2.42 -3.12 3.83; H25 -1.08 -2.35 4.74; H26 -2.58 -1.46 4.46; N27 -0.15 -2.14 2.16; C28 0.70 -2.99 3.01; H29 0.79 -2.61 4.03; H30 1.71 -3.02 2.56; H31 0.31 -4.02 3.02; C32 0.33 0.05 4.25; O33 0.57 0.07 5.39; C34 1.98 -0.19 1.96; O35 3.00 -0.33 2.60; O36 -5.65 0.79 1.39; Ru(s) -1.44 -0.17 0.03; Ru(s) 1.40 -0.10 0.05; Ru(s) -2.68 2.30 0.08; Ru(s) -0.02 2.25 0.05; Ru(s) -4.07 -0.13 0.03; Ru(s) -2.73 -2.44 0.01; Ru(s) -0.01 -2.46 0.05; Ru(s) -6.88 -0.14 0.07; Ru(s) -5.48 2.32 0.04"}}, "notes": ["Whatever has over nine atoms other than H is in a wider cell than the rest. Each energy is taken against its own cell's clean slab."], "run_times": ["a search for a fragment's poses with the learned potential PET-MAD (135 atoms): 962 s on 16 vCPUs (AMD EPYC).", "a search for a step's saddles with the learned potential PET-MAD, 2 runs (136 atoms): 2,282 to 2,543 s each on 16 vCPUs (AMD EPYC).", "rev-vdW-DF2 search for a saddle and its ends in our DFT code, with the learned potential PET-MAD choosing the steps, 2 runs (136 atoms): 2,059 to 2,959 s each on 16 vCPUs (AMD EPYC, Intel Xeon).", "rev-vdW-DF2 relaxation of a slab in our DFT code (100 atoms): 82 s on 16 vCPUs (AMD EPYC).", "rev-vdW-DF2 single point on a slab in our DFT code, with a search for lower electronic states, 2 runs (100 atoms): 43 to 1,062 s each on 16 vCPUs (AMD EPYC).", "r²SCAN+rVV10 single point on a slab in our DFT code, with a search for lower electronic states, 2 runs (100 to 136 atoms): 330 to 1,675 s each on 16 vCPUs (AMD EPYC, Intel Xeon).", "optB88-vdW single point on a slab in our DFT code, with a search for lower electronic states, 2 runs (100 to 136 atoms): 94 to 126 s each on 16 vCPUs (AMD EPYC).", "RPBE single point on a slab in our DFT code, with a search for lower electronic states, 2 runs (100 to 136 atoms): 73 to 125 s each on 16 vCPUs (AMD EPYC).", "searches for saddles and their ends with a learned potential, and not DFT (136 atoms): 24 s on one shared H100.", "a run of our DFT code that needed more memory (136 atoms): 534 s on 16 vCPUs (AMD EPYC).", "rev-vdW-DF2 single point on a slab in our DFT code, with a search for lower electronic states (136 atoms): 541 s on 32 vCPUs (AMD EPYC).", "rev-vdW-DF2 force constants of an adsorbate by finite differences in our DFT code, 6 runs (136 atoms): 1,535 to 2,296 s each on 16 vCPUs (AMD EPYC, Intel Xeon)."]}